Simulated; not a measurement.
{"formula": "La2Ti2O7", "space_group": "P2_1", "property": "the electronic and static permittivities, Born charges and optical vibrations at Γ", "method": {"name": "the dielectric response, starting from the crystal as relaxed in BLYP", "program": "our DFT code", "run_in": "BLYP", "as_run": ["Our DFT code calculated the response to a field and the vibrations at Γ by perturbation theory in BLYP, for the relaxed crystal. The k-mesh may be coarse for the vibrations. It wasn't refined further, since a small error in their forces would change the static permittivity by under 4%."], "by_quantity": ["birefringence: BLYP, of the electrons alone, at long wavelengths; in size", "refractive index: BLYP, of the electrons alone, at long wavelengths"], "in_general": "Perturbation theory gives the electronic permittivity and, except in most magnets, the Born charges. Where it can't take the ground state's functional, another stands in. Harmonic vibrations give the ions' part. Against measurements, r²SCAN's electronic permittivity was typically 5% off (HSE06's 2%), at worst 31% high or 66% low, and the top frequency 3%. Across 120 crystals, r²SCAN's static permittivity was typically 4% off below 20, and 21% above. Our DFT code gives the electrons' response and force constants. A repeat uses VASP. Our own scripts take slopes where runs give only forces or Berry phases, impose symmetry and sum rules, find the modes, and apply Gonze and Lee's formulas."}, "notes": ["Our DFT code calculated the response to a field and the vibrations at Γ by perturbation theory in BLYP, for the relaxed crystal. The k-mesh may be coarse for the vibrations. It wasn't refined further, since a small error in their forces would change the static permittivity by under 4%."], "values": {"electronic_permittivity": 5.26, "static_permittivity": 59.7, "refractive_index": 2.293, "birefringence": 0.137, "lowest_optical_vibration_at_Γ_in_cm⁻¹": 41, "highest_vibration_at_Γ_without_the_longitudinal_shift_in_cm⁻¹": 770, "highest_vibration_at_Γ_with_the_longitudinal_shift_in_cm⁻¹": 801}, "structure": {"cell": {"a": 7.809, "b": 5.749, "c": 13.5, "beta": 98.3}, "sites": [["La", "2a", 0.1483, -0.0304, 0.0773], ["La", "2a", 0.2286, 0.6003, 0.4092], ["La", "2a", 0.2808, 0.1066, 0.6186], ["La", "2a", 0.3498, 0.5, 0.8848], ["Ti", "2a", 0.0339, 0.5906, 0.6227], ["Ti", "2a", 0.0736, 0.0267, 0.8228], ["Ti", "2a", 0.414, 0.5215, 0.1736], ["Ti", "2a", 0.4724, 0.0925, 0.3762], ["O", "2a", 0.0439, 0.3498, 0.5238], ["O", "2a", 0.0263, 0.9105, 0.6838], ["O", "2a", 0.0842, 0.7704, 0.9024], ["O", "2a", 0.1112, 0.4112, 0.7283], ["O", "2a", 0.1205, 0.2463, 0.9299], ["O", "2a", 0.1735, 0.6225, 0.1916], ["O", "2a", 0.2224, 0.0523, 0.3894], ["O", "2a", 0.2726, 0.6897, 0.5911], ["O", "2a", 0.327, 0.0322, 0.8066], ["O", "2a", 0.3848, 0.2515, 0.1094], ["O", "2a", 0.4034, 0.7357, 0.0625], ["O", "2a", 0.4351, 0.4113, 0.3168], ["O", "2a", 0.4684, 0.3505, 0.5241], ["O", "2a", 0.4978, 0.9109, 0.2714]], "relaxed_in": "BLYP", "starting_structure": "a measured one from the Crystallography Open Database"}, "notes_on_the_results": {"notes": ["Electronic permittivity ε∞, with the ions held: 5.25 along b, and from 4.95 to 5.57 in the plane of a and c, with a mean of 5.26. Well below the gap and above the vibrations, the mean gives a refractive index of 2.293, and the birefringence is 0.137.", "Born charges in e, as means over directions, with their range over an element's sites: La +4.06 to +4.53, Ti +5.09 to +5.30, O −2.93 to −2.34.", "Static permittivity, with the ions free and the cell held: 37.4 along b, and from 29.1 to 113 in the plane of a and c, with a mean of 59.7. Of the 54.5 that the ions add to the mean, 11.4 comes from the vibration at 63 cm⁻¹ (kinetic energy 44% La, 43% Ti and 13% O), 9.40 from that at 160 cm⁻¹ (60% O, 22% Ti and 18% La) and 7.28 from that at 99 cm⁻¹ (48% La and 44% Ti). The lowest vibration that adds 0.1 or more is at 41 cm⁻¹ (75% La, 13% O and 13% Ti), and adds 2.04. The polar vibrations' mean frequency, weighted by what each adds and taken over inverse squares, is 90 cm⁻¹.", "Optical vibrations at Γ, without the longitudinal shift, run from 41 to 770 cm⁻¹, and number 129. The lowest one's kinetic energy is 75% La, 13% O and 13% Ti, and the highest one's 78% O and 21% Ti. With the field that a long polar wave brings, the highest frequency in any direction is 801 cm⁻¹."]}, "run_times": {"this_calculation": ["Our DFT code, BLYP DFPT Γ-point phonons, permittivity and Born charges with their ground state (44 atoms, 18 k-points, further k-points of its own for the field's response): 4.3 min on 16 vCPUs (AMD EPYC)."]}}